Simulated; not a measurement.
{"formula": "NaHSeO4", "space_group": "P2_1/c", "property": "band gap", "method": {"name": "HSE06, without phonons or spin–orbit coupling, but for the values that name the coupling", "program": "dft"}, "notes": ["Coordinates of k are in the reciprocal axes of the conventional cell."], "values": {"band_gap_eV": 5.84, "gap_type": "indirect, but nearly direct", "valence_top_at": "zone-boundary point k = (0.5, 0, 0)", "conduction_bottom_at": "Γ", "least_direct_gap_eV": 5.86, "least_direct_gap_at": "Γ", "band_gap_with_spin_orbit_eV": 5.84}, "structure": {"cell": {"a": 5.283, "b": 7.899, "c": 9.34, "beta": 111.83}, "sites": [["Na", "4e", -0.0028, 0.0019, 0.2954], ["H", "4e", 0.3731, 0.0366, 0.1317], ["Se", "4e", 0.4151, 0.7252, 0.5619], ["O", "4e", 0.2294, 0.6086, 0.0484], ["O", "4e", 0.2683, 0.2456, 0.8232], ["O", "4e", 0.2714, 0.5677, 0.6393], ["O", "4e", 0.3808, 0.6552, 0.3907]], "relaxed_in": "r²SCAN", "starting_structure": "a measured one from the Crystallography Open Database"}, "ground_state": {"method": "r²SCAN", "program": "dft", "energy_above_hull_meV_per_atom": 0, "band_gap_eV": 4.53, "magnetic_order": "none"}, "notes_on_the_results": {"notes": ["Spin–orbit coupling doesn't change the gap in r²SCAN on this structure, and so is taken not to change HSE06's."], "on_the_method": {"known_error": "In our tests on crystals other than halides to which it gave 4 to 6 eV, HSE06 missed 14 measured band gaps by 0.4 eV on average, nearly always too narrow, and 28 edges of absorption by as much, either way."}}, "run_times": {"this_property": ["HSE06 single point with band energies (28 atoms, 16 k-points, bands at 5 k-points): 33 s on 16 vCPUs (AMD EPYC).", "r²SCAN+SOC single point with band energies (28 atoms, 24 k-points, with a search for the band edges over many further k-points): 20 s on 16 vCPUs (AMD EPYC).", "Together these used 14 vCPU-minutes.", "Of these, the runs added for a study of the band edges with spin–orbit coupling (methods run: r²SCAN+SOC) used 5.3 vCPU-minutes.", "A calculation may also rest on runs that weren't added for it."]}}